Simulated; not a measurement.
{"formula": "K3Na3SrI8", "space_group": "R-3m", "property": "electric field gradients and quadrupole couplings", "method": {"name": "r²SCAN+rVV10", "program": "dft", "known_error": "In our tests on 74 crystals, 83 quadrupole couplings of various elements lay typically 10% from the measured ones, and within 25% four times in five, though small ones can be far off."}, "notes": ["The gradients are for atoms at rest. Vzz is the tensor's principal value of largest size. A coupling is the size of eQVzz/h, for the isotope's tabulated quadrupole moment Q (Stone, IAEA, INDC(NDS)-0833, 2021). A site's number counts its element's sites in the structure's order.", "Spin–orbit coupling is left out, which can move the gradients at and beside I. In our tests it moved some heavy elements' by next to nothing, and Bi's in Bi₂Se₃ by over half.", "The remaining notes are on the crystal's structure and ground state.", "The gap of a halide in r²SCAN+rVV10 is typically 25 to 35% too narrow, by our tests.", "With spin–orbit coupling a gap in r²SCAN+rVV10 is usually too narrow, so it needn't be nearer the real one than the gap without."], "values": {"sites": {"K": {"Vzz_1e21_V_per_m2": -0.53, "asymmetry": 0.61, "isotope": "39K", "quadrupole_coupling_size_MHz": 0.778, "highest_NQR_line_MHz": 0.413}, "Na": {"Vzz_1e21_V_per_m2": -0.048, "asymmetry": 0.55, "isotope": "23Na", "quadrupole_coupling_size_MHz": 0.12, "highest_NQR_line_MHz": 0.063}, "Sr": {"Vzz_1e21_V_per_m2": 0.8, "asymmetry": 0.0, "isotope": "87Sr", "quadrupole_coupling_size_MHz": 5.92, "highest_NQR_line_MHz": 0.987}, "I1": {"Vzz_1e21_V_per_m2": 1.37, "asymmetry": 0.0, "Vzz_axis": "along c", "isotope": "127I", "quadrupole_coupling_size_MHz": 22.8, "highest_NQR_line_MHz": 6.84}, "I2": {"Vzz_1e21_V_per_m2": 1.27, "asymmetry": 0.26, "Vzz_axis": "at 48° to its shortest bond (to Na)", "isotope": "127I", "quadrupole_coupling_size_MHz": 21.1, "highest_NQR_line_MHz": 6.25}}}, "structure": {"cell": {"a": 9.315, "c": 23.951}, "sites": [["K", "9d", 0.5, 0, 0.5], ["Na", "9e", 0.5, 0, 0], ["Sr", "3a", 0, 0, 0], ["I", "6c", 0, 0, 0.2583], ["I", "18h", 0.1691, 0.8309, 0.0761]], "relaxed_in": "r²SCAN+rVV10", "starting_structure": "a calculated one from the Alexandria database"}, "ground_state": {"method": "r²SCAN+rVV10", "program": "dft", "energy_above_hull_meV_per_atom": 14, "magnetic_order": "none"}, "notes_on_the_results": {"notes": ["By Löwdin's projections, I1's p orbital along the axis of Vzz holds 1.91 electrons, and the two across it 1.91 each on average; I2's p orbital along the axis of Vzz holds 1.87 electrons, and the two across it 1.87 each on average. These counts move charge from anions to cations, so they compare only between sites with like neighbours, and to about 0.03 electron. In our tests an imbalance of under 0.2 electron followed the gradient poorly."]}, "run_times": {"this_property": ["r²SCAN+rVV10 single point with electric field gradients (15 atoms, 4×4×4 k-mesh): 53 s on 4 vCPUs (Intel Xeon).", "r²SCAN+rVV10 single point (15 atoms, 4×4×4 k-mesh): 59 s on 4 vCPUs (Intel Xeon).", "Together these used 7.5 vCPU-minutes."]}}